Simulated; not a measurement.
{"formula": "Ag4ZnSn", "space_group": "P4/mmm", "property": "electric field gradients and quadrupole couplings", "method": {"name": "r²SCAN", "program": "dft", "known_error": "In our tests on 74 crystals, 83 quadrupole couplings of various elements lay typically 10% from the measured ones, and within 25% four times in five, though small ones can be far off."}, "notes": ["Spin–orbit coupling is left out, which can move the gradients at and beside Sn. In our tests it moved some heavy elements' by next to nothing, and Bi's in Bi₂Se₃ by over half.", "The remaining notes are on the crystal's structure and ground state.", "r²SCAN puts grey tin, the reference for Sn, about 0.1 eV per atom too far below white tin, the metal (against the real difference in Mehl et al., arXiv:2010.07168). So a metal's formation energy can be about 0.1 eV too high for each Sn atom, as our fit to measured intermetallics also finds, with a wide scatter. That changes its energy above the hull only where elemental Sn is a competing phase."], "caution": "Some of these results are doubtful; see the notes after them.", "values": {"sites": null}, "structure": {"cell": {"a": 3.07, "c": 11.522}, "sites": [["Ag", "2g", 0, 0, 0.3054], ["Ag", "2h", 0.5, 0.5, 0.1395], ["Zn", "1a", 0, 0, 0], ["Sn", "1d", 0.5, 0.5, 0.5]], "relaxed_in": "r²SCAN", "starting_structure": "a calculated one from the Alexandria database"}, "ground_state": {"method": "r²SCAN", "program": "dft", "energy_above_hull_meV_per_atom": 59, "magnetic_order": "none"}, "notes_on_the_results": {"notes": ["The gradients are for atoms at rest. Vzz is the tensor's principal value of largest size, in 10²¹ V/m², and η its asymmetry. C_Q is the size of eQVzz/h, for ⁶⁷Zn, which has spin 5/2 and Q = +122 mb (Stone, IAEA, INDC(NDS)-0833, 2021). A site's number counts its element's sites in the structure's order. None is given as a value, since a gradient at Zn didn't settle.", "The gradient at Zn didn't settle, since its Vzz of about +0.31 changes by 0.09 on a coarser mesh of k-points.", "Vzz at other sites: Ag1 −0.77, Ag2 +1.16, Sn +0.60. Vzz at Sn is unsure, since it changes much with the k-points.", "At another element's site that isn't called unsure, a coarser mesh of k-points may change the gradient by up to a quarter, or by 0.04 × 10²¹ V/m² where it is small.", "The remaining notes are on the crystal's structure and ground state.", "The crystal's relaxation moved far from the starting structure."]}, "run_times": {"this_property": ["r²SCAN single point with electric field gradients (6 atoms, 3,610 k-points): 15 s on 16 vCPUs (AMD EPYC).", "r²SCAN single point with electric field gradients (6 atoms, 1,734 k-points): 23 s on 4 vCPUs (AMD EPYC).", "Together these used 5.5 vCPU-minutes."]}}